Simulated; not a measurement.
{"formula": "Mg2SnSiP4", "space_group": "I-4", "property": "surface energy and band edges", "of": {"face": "(0 0 1)", "terminations": ["half a plane of MgSn, with 2 P at 1.46 Å beneath it as cut", "half a plane of MgSn, with 2 P at 1.46 Å beneath it as cut"]}, "method": {"name": "r²SCAN on a slab, with HSE06 for the band edges that are marked so", "program": "dft", "known_error": "In our tests on ten faces, ionisation energies were on average 0.4 eV off in HSE06 and 0.8 in r²SCAN, and up to 1.1 and 1.7 too low (MgO), and seven faces' affinities 0.3 and 0.4 eV off on average, and up to 0.9 and 1.2; the surface energy is untested."}, "notes": ["The band edges are the crystal's own, and leave out the face's states in the gap, which either side may hold.", "The cut leaves half of one plane on each side, and a face that ends in a whole plane can have very different values.", "The cut breaks 5.9 Mg–P (2.53 Å) and 5.9 Sn–P (2.52 Å) bonds per nm², for the two new faces together.", "The slab's two sides end in the same planes, but their atoms may lie differently, so its energy and stress are their means, and any pair of numbers has one for each.", "The slab is bare and stoichiometric. A learned potential (PET-OMat) chose its cut and starting positions, from which r²SCAN relaxed it, with its middle held. A reconstruction may have been missed.", "The values leave out spin–orbit coupling.", "The remaining notes are on the crystal's structure and ground state.", "The gap in r²SCAN is typically 20 to 30% too narrow, by our tests."], "caution": "Some of these results are doubtful; see the notes after them.", "values": {"mean_surface_energy_J_per_m2": 1.11, "ionisation_energy_eV": [5.77, 5.88], "electron_affinity_eV": [3.8, 3.91], "ionisation_energy_hse06_eV": [6.01, 6.12], "electron_affinity_hse06_eV": [3.67, 3.78], "filled_surface_states_above_valence_top_eV": 0.6, "empty_surface_states_below_conduction_bottom_eV": 0.6, "mean_tensile_surface_stress_averaged_over_directions_N_per_m": 1.3, "outer_atoms_move_out_from_slab_middle_A": [{"Mg": -1.91, "Sn": -0.42}, {"Mg": -2.06, "Sn": -0.37}]}, "structure": {"cell": {"a": 5.8, "c": 10.888}, "sites": [["Mg", "2a", 0, 0, 0], ["Mg", "2c", 0, 0.5, 0.25], ["Sn", "2b", 0, 0, 0.5], ["Si", "2d", 0, 0.5, 0.75], ["P", "8g", 0.2287, 0.273, 0.8661]], "relaxed_in": "r²SCAN", "starting_structure": "a calculated one from the Open Quantum Materials Database", "slab": {"atoms": 64, "thickness_A": 21.8, "surface_cell": {"a": 5.8, "b": 11.6, "gamma": 90.0}}}, "ground_state": {"method": "r²SCAN", "program": "dft", "energy_above_hull_meV_per_atom": 4, "magnetic_order": "none"}, "notes_on_the_results": {"notes": ["Relaxing forms new P–P bonds of 2.26 Å.", "It moves Mg atoms by up to 2.1 Å, so the values are of a face that has rearranged, and may no longer end as it was cut.", "Another cut of this face gives 1.04 J/m², as the mean of its two sides.", "Another cut of this face, which the learned potential puts about as low or lower, wasn't calculated to the end or failed a check."]}, "run_times": {"this_property": ["The learned potential PET-OMat, first guess at the structure, which DFT may not use (8 atoms): 9 s on 4 vCPUs (AMD EPYC).", "The learned potential PET-OMat, screening and relaxations of candidate slabs, 3 runs (at most 128 atoms): from 66 s (1 face) to 6.5 min (14 faces) on 16 vCPUs (AMD EPYC), summing to 8.8 min.", "r²SCAN single point, 23 runs: from 11 s (16 atoms, 105 k-points) to 3.2 min (64 atoms, 50 k-points, cell with vacuum) on 16 vCPUs (AMD EPYC), summing to 17 min.", "r²SCAN single point, 8 runs: from 6 s (8 atoms, 54 k-points) to 38 s (16 atoms, 105 k-points) on 4 vCPUs (AMD EPYC), summing to 2.4 min.", "r²SCAN relaxation in a fixed cell, 8 runs (cell with vacuum): from 21 s (24 atoms, 9 k-points, 7 steps) to 1.7 min (64 atoms, 8 k-points, 12 steps) on 16 vCPUs (AMD EPYC), summing to 6.9 min.", "r²SCAN single point with band energies, 4 runs (cell with vacuum): from 44 s (40 atoms, 9 k-points, bands at 20 k-points) to 2.1 min (64 atoms, 15 k-points, bands at 22 k-points) on 16 vCPUs (AMD EPYC), summing to 6.2 min.", "r²SCAN single point with band energies (8 atoms, 4×4×4 k-mesh, bands at 1 k-point): 7 s on 4 vCPUs (AMD EPYC).", "HSE06 single point with band energies (8 atoms, 4×4×4 k-mesh, bands at 2 k-points): 20 s on 16 vCPUs (AMD EPYC).", "HSE06 single point, 4 runs (cell with vacuum): from 99 s (24 atoms, 4 k-points) to 18 min (48 atoms, 6 k-points) on 16 vCPUs (AMD EPYC), summing to 51 min.", "Together these used 24 vCPU-hours.", "These runs were for 6 cuts of its faces together."]}}